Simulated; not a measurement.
{"subject": "Segregation of B to the coincidence interface of Ir(111) with N-terminated wurtzite AlN(000-1)", "series": ["Guests at the coincidence interface of Ir(111) with N-terminated wurtzite AlN(000-1), in which the guest changes", "B at the interfaces of Ir (fcc), in which the other material or the faces that meet changes"], "method": "Plane-wave PAW r²SCAN, at a cutoff of 570 eV, with no spin–orbit coupling, zero-point energy or entropy. The periodic cell has 141 sites and one guest for every 0.77 nm² of the interface, 9.4 Å from its images. Its size is fixed, and its second interface, whose atoms are held, is 13.2 Å away across the Ir. The learned potential PET-MAD proposed forms at the interface from 48 starts. r²SCAN relaxed 6 of those forms, mostly the likeliest to be lowest. The perfect crystal, in a cell of 108 sites, was searched likewise. The starts had the guest both on sites and in holes, and an atom that it replaces goes to the perfect crystal. A guest beside a vacancy wasn't tried, and a large one may lie lower there. Nor was it tried on the sites of the AlN or inside that, where it may lie lower. Relaxations ran to 0.015 eV/Å, looser than the program's default, on 6 k-points with a Gaussian smearing of 0.25 eV. Each energy is a single point on 31 k-points, at a smearing of 0.15 eV, with a search for lower electronic states, extrapolated to no smearing. In those the program solves a few k-points and interpolates to the rest, which isn't its default, and the search's trials take a coarser mesh. The other cells' meshes are about as dense. The other methods are such single points on r²SCAN's lowest structures, scaled to their own volume of Ir: PBEsol (480 eV, lengths × 0.9959) and RPBE (480 eV, lengths × 1.011). Neighbours are an element's atoms up to 1.25 times as far as its nearest. A segregation energy is a form's energy less that of the guest's lowest form in the perfect crystal, so a negative one means that the interface binds it. Whether the guest would dissolve or precipitate isn't tested.", "known_errors": "In our tests on 6 cases at interfaces, twice the area moved the lowest segregation energy by 0.04 eV on average (8% of the mean size, and at most 0.11 eV), and the change in the work of separation by 0.07 eV on average (8% of the mean size, and at most 0.18 eV). Harder searches on other potentials found a form over 0.05 eV lower, in the bulk or at the interface, in none of 20 random cases, and on the faces in 4 of 20. None of those tests had a compound wire or SiO2. ", "lab_check": "Too few measurements could be compared to pass or fail our segregation energies at interfaces. Against the only one, a loosely measured enthalpy at Al's interface with Al₂O₃, r²SCAN bound the guest too weakly, by 57% of the measured size.", "clean_interface": {"method": "r²SCAN", "surface_cells_of_wire_and_partner": [4, 3], "angle_between_their_shortest_lattice_vectors_deg": 30.0, "wire_strain_percent": 0, "partner_principal_strains_percent": [1.0, 1.0], "wire_thickness_A": 13.2, "partner_thickness_A": 10.2, "wire_atoms_in_a_full_layer": 12, "wire_atoms_added_at_the_interface": -3, "wires_outer_layers": [{"atoms": 9, "spacing_from_the_partners_first_layer_A": 2.0}], "pairs_across_the_interface": {"Ir-Al": {"shortest_A": 3.0, "within_3.14_A": {"pairs_per_nm2": 23.4, "mean_A": 3.01}}, "Ir-N": {"shortest_A": 2.09, "within_2.54_A": {"pairs_per_nm2": 11.7, "mean_A": 2.09}}}, "work_of_separation_J_m2": 4.18, "parted_face": "The faces keep the interface's own arrangement or number of atoms, so they aren't both perfect.", "work_of_adhesion_against_a_perfect_face_J_m2": 3.05, "work_of_parting_one_layer_within_the_wire_J_m2": 5.05, "found_by": "learned potentials' searches over translations and the number of the wire's atoms, with the lowest forms relaxed in r²SCAN. The orientation and termination were chosen, and the interface was kept sharp."}, "in_the_perfect_crystal": [{"form": "interstitial", "r²SCAN": {"nearest_site_of_the_clean_cell_A": 1.92, "guest_to_neighbours_A": {"Ir": [2.05, 2.05, 2.05, 2.05, 2.05, 2.05]}, "guest_Voronoi_volume_A3": 8.6, "largest_move_of_the_host_A": 0.13, "guest_Bader_charge_e": 0.39}}, {"form": "in place of Ir", "r²SCAN": {"site_without_the_guest": {"neighbours": "12 Ir at a mean 2.72 Å", "Voronoi_volume_A3": 14.2}, "guest_off_that_site_A": 1.4, "guest_to_neighbours_A": {"Ir": [2.04, 2.04, 2.04, 2.04, 2.45]}, "guest_Voronoi_volume_A3": 12.5, "largest_move_of_the_host_A": 0.07, "guest_Bader_charge_e": 0.48, "above_the_lowest_eV": 0.61}}], "at_the_interface": [{"form": "interstitial, 1.4 Å from the plane", "such_places_per_nm2": 11.72, "r²SCAN": {"nearest_site_of_the_clean_cell_A": 1.92, "guest_to_neighbours_A": {"Ir": [2.04, 2.05, 2.06, 2.15]}, "guest_Voronoi_volume_A3": 12.3, "largest_move_of_the_host_A": 0.12, "guest_Bader_charge_e": 0.56, "segregation_energy_eV": -1.36}}, {"form": "in place of Ir, 0.6 Å from the plane (the roomiest site)", "such_places_per_nm2": 11.72, "r²SCAN": {"site_without_the_guest": {"neighbours": "1 N at a mean 2.09 Å and 7 Ir at a mean 2.71 Å", "Voronoi_volume_A3": 15.9}, "guest_off_that_site_A": 1.11, "guest_to_neighbours_A": {"N": [1.46]}, "guest_Voronoi_volume_A3": 14.0, "largest_move_of_the_host_A": 0.48, "guest_Bader_charge_e": 1.16, "segregation_energy_eV": -1.25}}, {"form": "interstitial, 2.0 Å from the plane", "such_places_per_nm2": 3.91, "r²SCAN": {"nearest_site_of_the_clean_cell_A": 1.87, "guest_to_neighbours_A": {"Ir": [2.03, 2.03, 2.03, 2.08, 2.08, 2.08]}, "guest_Voronoi_volume_A3": 8.7, "largest_move_of_the_host_A": 0.17, "guest_Bader_charge_e": 0.37, "segregation_energy_eV": -0.9}}, {"form": "interstitial, 1.6 Å from the plane", "such_places_per_nm2": 11.72, "r²SCAN": {"nearest_site_of_the_clean_cell_A": 1.15, "guest_to_neighbours_A": {"Ir": [1.98, 2.04, 2.12, 2.18, 2.22]}, "guest_Voronoi_volume_A3": 11.6, "largest_move_of_the_host_A": 1.08, "guest_Bader_charge_e": 0.52, "segregation_energy_eV": -0.89}}, {"form": "interstitial, 0.2 Å from the plane", "such_places_per_nm2": 11.72, "r²SCAN": {"nearest_site_of_the_clean_cell_A": 1.41, "guest_to_neighbours_A": {"N": [1.44], "Ir": [1.95, 2.0]}, "guest_Voronoi_volume_A3": 12.0, "largest_move_of_the_host_A": 0.6, "guest_Bader_charge_e": 1.31, "segregation_energy_eV": -0.62}}], "lowest_form": {"segregation_energy_eV": {"r²SCAN": -1.36, "PBEsol": -1.44, "RPBE": -1.14}, "agreement": "The methods agree on the sign. In r²SCAN, PBEsol and RPBE the interface binds the guest. They span 0.30 eV, or 21% of the largest."}, "cohesion": {"method": "The cell is parted between its two materials by 13 Å of vacuum, with a dipole correction, and relaxed. The change in the work of separation is the guest's energy on the faces less that in its lowest form at the interface (Rice and Wang's measure), so a positive one strengthens it and a negative one embrittles it. This is ideal brittle parting, with no plasticity, and it matters only as far as the guest gathers there. r²SCAN relaxed 9 of the potential's forms on the faces. The two materials stay joined at the cell's second interface.", "lab_check": "This sort missed its lab check, of the sign of a guest's effect on adhesion. With the guest in the lowest form that counted on either face, r²SCAN (in some cases r²SCAN+rVV10) had the right sign in 12 of 13 cases where it lowers a measured adhesion, and in 6 of 11 where it raises one (3 of 11 before we found values on oxides' faces unsound, and stopped counting them). With the guest kept on the wire's face those were 9 of 13 and 9 of 11. Most of the measurements are loose, and a bare face can be far more reactive than a real one.", "doubts": ["Some of these results are doubtful; see the notes after them."], "with_the_guest_on_the_face_of_the_wire": {"form": "added, 1.1 Å beyond the outermost plane of the face of Ir", "r²SCAN": {"guest_to_neighbours_A": {"Ir": [2.0, 2.01, 2.01]}, "largest_move_of_the_host_A": 0.18, "guest_Bader_charge_e": 0.37, "change_in_work_function_eV": 0.26, "segregation_energy_eV": -2.1}, "change_in_work_of_separation_eV_per_guest": {"r²SCAN": -0.74, "PBEsol": -0.6, "RPBE": -0.65}, "at_this_coverage": {"r²SCAN": {"J_m2": -0.15, "percent_of_the_clean_work": -3.7}}, "agreement": "The methods agree on the sign. In r²SCAN, PBEsol and RPBE it lowers the work of this parting, which isn't the easiest. They span 0.14 eV, or 19% of the largest."}, "with_the_guest_on_the_face_of_the_other_material": {"form": "added, 0.3 Å beyond the outermost plane of the face of AlN", "r²SCAN": {"guest_to_neighbours_A": {"N": [1.5, 1.54, 1.54]}, "largest_move_of_the_host_A": 0.41, "guest_Bader_charge_e": 2.14, "change_in_work_function_eV": 0.51}, "at_this_coverage": {"r²SCAN": {"J_m2": -0.54, "percent_of_the_clean_work": -12.9}}}, "notes_on_the_results": {"doubts": ["In r²SCAN, PBEsol and RPBE, on the faces, the cell without the guest is magnetic, and the guest can change its moments.", "So its faces are metastable, and the value of a guest that disturbs them is unsure by up to about 1.0 eV."]}}, "structure": {"about": "The lowest form at the interface, relaxed in r²SCAN, in Å, from the guest outwards. The interface is normal to z.", "cell": [[8.156, 4.709, 0.0], [-8.156, 4.709, 0.0], [0.0, 0.0, 23.453]], "atoms": "B 0.00 0.00 0.00; Ir -1.04 1.71 0.42; Ir 1.67 1.10 0.45; Ir -0.85 -0.22 -1.86; Ir -1.86 -0.99 0.41; Ir 1.87 -0.25 -1.77; Ir 0.51 2.18 -1.74; N 1.42 0.62 2.48; N -1.35 -0.98 2.45; Al 0.50 -0.98 2.89; Ir 0.48 -2.58 -1.77; N -1.30 2.15 2.44; Ir 1.72 -3.10 0.40; Ir -2.28 2.18 -1.77; Ir 3.49 -1.00 0.40; Al 0.50 2.17 2.99; Ir -0.97 -3.58 0.39; Al -2.22 0.59 2.95; N 1.43 -2.57 2.40; Ir -2.23 -2.57 -1.72; Ir 0.76 3.73 0.40; Ir -3.71 1.15 0.39; Ir -3.56 -0.24 -1.74; Ir 0.50 0.59 -4.00; Ir 3.20 2.16 -1.74; Al 3.22 0.59 2.96; Ir 3.21 -2.57 -1.72; Ir -0.86 -1.79 -4.00; Al -2.23 -2.55 2.96; Ir -2.24 0.60 -4.01; N 1.37 3.73 2.40; N -4.02 0.62 2.39; Ir 1.86 -1.77 -3.98; Ir 4.47 1.55 0.39; N 4.09 -0.98 2.40; Ir 4.60 -0.18 -1.75; N 0.50 -0.99 4.81; Ir -0.86 2.94 -3.98; Al 3.22 -2.55 2.96; Al 0.50 -4.12 2.94; Ir 3.21 0.58 -3.97; N 4.14 2.12 2.37; Ir 1.86 2.93 -3.97; N 0.50 2.16 4.87; N -2.22 0.59 4.85; Al 1.41 0.58 5.41; Ir -3.59 -1.77 -3.97; Al -1.31 -0.98 5.40; Ir 0.50 -4.13 -3.98; Al -4.94 -0.98 2.84; N 3.22 0.59 4.85; N -2.23 -2.55 4.86; Al -1.33 2.16 5.41; Al 1.40 -2.55 5.41; Ir 0.49 -0.99 -6.22; Ir 4.57 -1.77 -3.99; N 3.22 -2.55 4.85; Ir -4.94 0.58 -3.97; N 0.50 -4.12 4.84; Ir -0.87 1.35 -6.19; Ir -6.27 -0.19 -1.74; Ir 1.87 1.38 -6.19; Ir -2.24 -0.98 -6.19; Al 5.93 -0.97 2.86; Al 1.41 3.74 5.40; Al -4.03 0.58 5.40; Al 4.13 -0.98 5.41; N -4.94 -0.98 4.78; Ir 3.20 -0.98 -6.19; Ir -0.86 -3.34 -6.19; Al 4.11 2.16 5.41; Ir 5.93 0.58 -3.98; Ir 0.48 3.73 -6.19; Ir 1.86 -3.36 -6.18; N 6.85 0.62 2.39; Ir -3.58 1.38 -6.20; N 1.41 0.58 7.30; N -1.32 -0.98 7.30; Ir 7.29 -0.25 -1.75; N 5.93 -0.98 4.79; N -1.33 2.15 7.30; Ir 4.57 1.35 -6.19; N 1.40 -2.56 7.30; Al 0.50 -0.98 7.87; Ir -4.94 -0.99 -6.21; Al 0.50 2.16 7.86; Al -2.22 0.59 7.89; N 1.41 3.74 7.30; N -4.03 0.58 7.30; N 4.12 -0.98 7.30; Ir -0.88 -0.21 -8.41; Al 3.21 0.59 7.90; Al -2.22 -2.55 7.86; Ir 1.85 -0.19 -8.41; Ir 5.93 -0.99 -6.21; N 4.11 2.15 7.30; Ir 0.49 2.15 -8.40; Al 6.84 0.58 5.40; Ir 0.50 -2.57 -8.41; Al 3.21 -2.55 7.86; Al 0.50 -4.12 7.90; Ir -2.22 2.15 -8.41; Ir -2.23 -2.56 -8.40; Ir -3.59 -0.19 -8.41; Ir 3.22 2.15 -8.41; Al -4.94 -0.98 7.87; Ir 3.21 -2.56 -8.40; Ir 4.56 -0.21 -8.41; N 0.49 -0.99 9.75; Al 5.93 -0.98 7.87; N 0.49 2.15 9.74; N 6.85 0.58 7.30; N -2.22 0.58 9.84; N -2.22 -2.56 9.74; N 3.21 0.58 9.84; Al 1.37 0.58 10.39; Ir -6.32 -0.21 -8.41; Al -1.30 -1.02 10.39; N 3.21 -2.56 9.74; Ir 0.51 0.59 -10.61; N 0.49 -4.13 9.84; Al -1.30 2.18 10.39; Ir -0.88 -1.76 -10.61; Al 1.42 -2.53 10.39; Ir -2.22 0.58 -10.62; Ir 1.85 -1.79 -10.61; N -4.94 -0.99 9.75; Ir -0.87 2.92 -10.61; Ir 3.21 0.58 -10.62; Al 1.42 3.69 10.39; Ir 7.29 -0.19 -8.41; Ir 1.84 2.95 -10.61; Al -4.07 0.58 10.39; Al 4.13 -1.02 10.39; Ir -3.59 -1.79 -10.61; Al 4.14 2.18 10.39; Ir 0.49 -4.13 -10.62; N 5.93 -0.99 9.75; Ir 4.56 -1.76 -10.61; Ir -4.93 0.59 -10.61; Ir 5.95 0.59 -10.61; Al 6.80 0.58 10.39"}, "run_times": ["relaxations with the learned potential PET-MAD, which propose the guest's sites, 4 runs (108 to 141 atoms): 107 to 349 s each on 16 vCPUs (AMD EPYC).", "r²SCAN relaxation, 14 runs (108 to 142 atoms): 135 to 1,532 s each on 8 vCPUs (AMD EPYC, Intel Xeon).", "r²SCAN single point, with a search for lower electronic states, in the DFT code, 9 runs (108 to 142 atoms): 302 to 1,878 s each on 16 vCPUs (AMD EPYC, Intel Xeon).", "PBEsol stresses of the perfect crystal, for its lattice, in the DFT code (1 atoms): 5 s on 16 vCPUs (AMD EPYC).", "PBEsol single point, with a search for lower electronic states, in the DFT code, 3 runs (109 to 142 atoms): 189 to 329 s each on 16 vCPUs (AMD EPYC, Intel Xeon).", "PBEsol single point, with a search for lower electronic states, in the DFT code, 2 runs (108 to 141 atoms): 21 to 81 s each on one H200.", "RPBE stresses of the perfect crystal, for its lattice, in the DFT code (1 atoms): 5 s on 16 vCPUs (AMD EPYC).", "RPBE single point, with a search for lower electronic states, in the DFT code, 3 runs (109 to 142 atoms): 202 to 562 s each on 16 vCPUs (AMD EPYC, Intel Xeon).", "RPBE single point, with a search for lower electronic states, in the DFT code, 2 runs (108 to 141 atoms): 22 to 77 s each on one H200.", "r²SCAN relaxation, 7 runs (140 to 142 atoms): 1,298 to 2,185 s each on 16 vCPUs (AMD EPYC, Intel Xeon).", "r²SCAN single point, with a search for lower electronic states, in the DFT code (141 atoms): 128 s on one H200.", "r²SCAN relaxation, 7 runs (141 to 142 atoms): 35 to 70 s each on one H100.", "r²SCAN single point, with a search for lower electronic states, in the DFT code, 3 runs (142 atoms): 109 to 137 s each on one H100.", "PBEsol single point, with a search for lower electronic states, in the DFT code, 3 runs (142 atoms): 49 to 88 s each on one H100.", "RPBE single point, with a search for lower electronic states, in the DFT code, 3 runs (142 atoms): 57 to 85 s each on one H100."]}